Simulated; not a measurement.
{"property": "binding of a point defect to a dislocation", "host": "GaAs", "host_structure": "zinc-blende", "dislocation": "Lomer edge dislocation", "burgers_vector": "1/2⟨110⟩, 4.01 Å long", "line": "⟨110⟩", "glide_plane": "{001}", "core": "As core", "form": "5/7 ring (rings as seen along the line)", "defect": "P in place of As", "series": ["Substitutes for As, and its vacancy, at the Lomer edge dislocation (As core) in GaAs, by defect", "P in place of As at the dislocations of GaAs, by dislocation"], "definition": "The defect's energy in the perfect crystal less that at its best place found at the core, each over the same cell without it, so that a positive value means attraction. The defect is defined by the atoms added and removed, and may take any shape. The main value has the Fermi level 47% of the way up each method's own gap, which is about as near to the middle as the clean cores stay neutral in HSE06, and on each side the charge that HSE06 makes stable there, among those found. The cores' own bands keep their filling.", "cell": "A periodic cell of 560 atoms, 16.0 Å long along the line, has two straight dislocations of opposite sign. Each lies 20 Å from the nearest other, and the cell was strained to cancel its mean stress, except along the line. The two cores are chemically unlike, and can carry opposite charges, which shifts each one's electrostatic potential. One dislocation takes the defect.", "method": "Plane-wave PAW DFT in our DFT code, at 0 K, with no vibrations or spin–orbit coupling. Every run has a cutoff of 330 eV (the middle of its fade, and below the program's default for many elements), with our DFT code's larger frozen core for As, and Gaussian smearing of 0.01 eV. r²SCAN relaxed the structures, at its own lattice. The values in HSE06 and a dielectric-dependent r²SCAN hybrid (8.6% exact exchange, which is 1/ε∞ in r²SCAN) are single points on those. Each supercell's energy follows our DFT code's search for lower electronic states, magnetic ones included. The reference is a perfect supercell of 576 atoms with the same length along the line. Forces are under 0.02 eV/Å, at the k-point (¼, ¼, ¼). Charged cells have Kumagai and Oba's correction, with r²SCAN's static permittivity (a mean of 13.7), and the two cells are aligned by the potential at the atoms farthest from the cores. A charge counts only where our own test finds its carriers bound to the defect, and not spread through the cell or along a core. A carrier that only a hybrid's own relaxation would trap is missed.", "search": "At the core the learned potential PET-MAD made 56 relaxations, from unlike sites and from random leaps. At each charge of the main search another learned potential relaxed 36 starts. DFT relaxed 16 structures: the lowest of those and some sites picked for their strain or bonding, and at other charges its own lowest and some with a bond opened. The perfect crystal was searched likewise, with 3 in DFT.", "known_errors": "This kind of calculation missed its small check against measurements. In Si, r²SCAN binds neutral O 44% and neutral B 90% more strongly than measured, and neutral Au 53% more weakly, though measurements average over sites. A weaker check of sites, mostly against images of nitride alloys, passed with 9 of 10: in eight cases in GaN, AlN and diamond (four from one experiment) r²SCAN puts the solute on the observed side of the core, as its size alone would, and in GaN it picks the dislocation that gathers more Al, but not the one that gathers more Mg. Binding energies in other hosts, and the charge levels, are unchecked. In 15 repeats, a cell with 1.8 times the atoms changed r²SCAN's binding by 0.025 eV (3%) on average, and by up to 0.08 eV (20%) for a charged dopant in GaAs. In 5, a longer line changed it by 0.016 eV (1%) on average. In 29 random cases, two searches from different seeds, one twice as wide and neither with exchanges of atoms, gave main values within 0.05 eV in 25. For a vacancy and an interstitial in SiC they differed by 0.6 and 0.7 eV (19 and 66%). In 6 cases the energy at some charge differed by over 0.1 eV, so the other charges and the levels are less sure. On 67 bindings in 14 semiconductors, r²SCAN in VASP differed by 0.024 eV (2%) on average, and at most by 0.18 eV (43%), for Cu in InP. That leaves out five in which VASP ended in another spin state, and those in which it gave no value. In 58 tests of r²SCAN, PBEsol and RPBE on small cells, these settings gave forces within 0.5% of those at 600 eV with the default cores.", "doubts": ["Some of these results are doubtful; see the notes after them."], "charge": {"at_the_core": 0, "in_the_perfect_crystal": 0}, "binding_energy_eV": {"r²SCAN": 0.3, "HSE06": 0.3, "dielectric-dependent r²SCAN hybrid": 0.31}, "agreement": "All find attraction. They span 0.01 eV, or 3% of their mean size.", "by_charge": {"+2": {"r²SCAN at the core": "leaves holes in a band", "r²SCAN in the perfect crystal": "leaves holes in a band"}, "0": {"r²SCAN at the core": "4 Ga at 2.29–2.32 Å, 0.0 μB", "r²SCAN in the perfect crystal": "4 Ga at 2.39 Å, 0.0 μB", "binding_eV": {"r²SCAN": 0.3, "HSE06": 0.3}}, "−2": {"r²SCAN at the core": "leaves electrons in a band", "r²SCAN in the perfect crystal": "leaves electrons in a band"}}, "charge_levels": {"about": "Transitions between the charges that count, in eV above the perfect crystal's valence edge, so with no shallow, hydrogen-like ones. HSE06 has only the charges that r²SCAN makes stable in or near its gap, at the core or in the crystal. The core's are given only within the window in which the clean core stays neutral, as judged by the clean array's bands and by opening a bond to trap two carriers.", "r²SCAN": {"crystal's_gap": 0.96, "in_the_perfect_crystal": "none found", "window": [0.24, 0.37], "at_the_core": "none found", "binding_eV_with_the_Fermi_level_at_the_window's_ends": [0.3, 0.3]}, "HSE06": {"crystal's_gap": 1.36, "in_the_perfect_crystal": "none found", "window": [0.28, 0.69], "at_the_core": "none found", "binding_eV_with_the_Fermi_level_at_the_window's_ends": [0.3, 0.3]}}, "by_place": {"about": "r²SCAN's binding at each unlike place that it relaxed, with the charge 0 there and in the perfect crystal. ", "columns": ["x from the core's middle (Å)", "y", "the clean site's volume (% over the crystal's)", "nearest atoms", "binding (eV)"], "rows": [[0.0, 4.3, -10.4, "4 Ga at 2.29–2.32 Å", 0.3], [3.7, 4.0, -6.6, "4 Ga at 2.31–2.36 Å", 0.16], [-7.5, 3.7, -1.5, "4 Ga at 2.33–2.44 Å", 0.01], [-10.1, -7.8, -0.1, "4 Ga at 2.36–2.40 Å", 0.0, "between the dislocations"], [1.2, 1.4, 4.2, "3 Ga + 1 As at 2.38–2.39 Å", -0.02], [2.3, -1.9, 11.9, "4 Ga at 2.41–2.60 Å", -0.18]]}, "structures_in_r²SCAN": {"about": "Of the main states. Atoms are given in Å from the guest, with z along the line, and at the core y normal to {001}. The crystal's nearest neighbours are 2.45 Å apart. A Löwdin charge depends on its basis, and suits only a comparison of the two places.", "clean_core": {"period_ang": 4.01, "in_8.02_ang_of_line": {"rings_of_3_4_5_or_7_atoms": {"5": 4, "7": 4}, "atoms_without_their_four_usual_neighbours": {"As bonded to 1 As and 3 Ga": 4}}, "shortest_and_longest_bonds_ang": {"Ga–As": [2.36, 2.66], "As–As": [2.49, 2.49]}, "least_and_greatest_bond_angle_deg": [93, 127]}, "at_the_core": {"ang_from_the_core's_middle": 4.3, "side": "the extra half-plane's (compressed)", "clean_site's_Voronoi_volume_percent_over_the_crystal's": -10.4, "clean_site's_neighbours": {"Ga": 4}, "electron's_potential_energy_at_the_clean_site_over_the_far_atoms'_eV": 0.07, "nearest_atoms": "4 Ga at 2.29–2.32 Å", "ang_off_its_site": 0.03, "host_atoms_that_moved_over_0.3_bonds": 0, "Lowdin_charge_e": -0.07, "moment_added_to_the_cell_muB": 0.0, "atoms": ["P 0.00 0.00 0.00", "Ga -1.70 -1.53 0.00", "Ga 1.70 -1.53 0.00", "Ga 0.00 1.28 -1.94", "Ga 0.00 1.28 1.94", "As 1.24 -2.89 2.00", "As -1.24 -2.89 -2.00", "As 1.24 -2.89 -2.00", "As -1.24 -2.90 2.00", "As 3.74 -0.31 0.00", "As -3.75 -0.31 0.00", "As -2.00 2.57 -1.99", "As 2.00 2.57 -1.99", "As 2.00 2.57 1.99", "As -2.00 2.57 1.99", "As 0.00 0.03 -3.99", "As 0.00 0.03 3.99", "Ga -2.02 3.92 0.00", "Ga 2.02 3.92 0.00"]}, "in_the_perfect_crystal": {"nearest_atoms": "4 Ga at 2.39 Å", "ang_off_its_site": 0.0, "host_atoms_that_moved_over_0.3_bonds": 0, "Lowdin_charge_e": -0.07, "moment_added_to_the_cell_muB": 0.0, "relaxation_volume_from_the_cell's_pressure_ang3": -5.4, "atoms": ["P 0.00 0.00 0.00", "Ga 0.00 -2.39 0.00", "Ga 2.25 0.80 0.00", "Ga -1.12 0.79 -1.95", "Ga -1.13 0.80 1.95", "As -1.15 3.26 -1.99", "As -1.15 3.26 1.99", "As -3.45 0.00 -1.99", "As 1.15 -3.26 1.99", "As 2.30 3.26 0.00", "As 3.45 0.00 1.99", "As -3.45 0.00 1.99", "As 1.15 -3.26 -1.99", "As -2.30 -3.26 0.00", "As 3.45 0.00 -1.99", "As 0.00 0.00 3.99", "As 0.00 0.00 -3.99"]}}, "notes_on_the_results": {"doubts": ["In r²SCAN the clean cell would itself take up charge at that Fermi level, so the neutral line isn't the true reference there.", "So whatever happens over about 5 Å from a core may owe more to the cell than to a lone dislocation."]}, "run_times": ["r²SCAN relaxation of the host alone in the dipole's cell, with a search for lower electronic states, in our DFT code (560 atoms): 49 s on one H200.", "a search of a defect's sites and shapes, with the learned potential PET-MAD, 2 runs (560 to 576 atoms): 211 to 249 s each on 16 vCPUs (AMD EPYC).", "r²SCAN relaxation of the defect in the dipole's cell, with a search for lower electronic states, in our DFT code, 16 runs (560 atoms): 44 to 69 s each on one H100.", "relaxations with a learned potential, and not DFT, 6 runs (560 to 576 atoms): 3 to 6 s each on one shared H100.", "HSE06 single point of the defect in the dipole's cell, with a search for lower electronic states, in our DFT code, 2 runs (560 atoms): 91 to 93 s each on one H100.", "HSE06 single point of the host alone in the dipole's cell, with a search for lower electronic states, in our DFT code (560 atoms): 83 s on one H200.", "r²SCAN relaxation of carriers that the clean core traps, in the dipole's cell, with a search for lower electronic states, in our DFT code (560 atoms): 52 s on one H100.", "r²SCAN relaxation of carriers that the clean core traps, in the dipole's cell, with a search for lower electronic states, in our DFT code (560 atoms): 59 s on one H200.", "dielectric-dependent r²SCAN hybrid single point of the defect in the dipole's cell, with a search for lower electronic states, in our DFT code (560 atoms): 119 s on one H100.", "dielectric-dependent r²SCAN hybrid single point of the host alone in the dipole's cell, with a search for lower electronic states, in our DFT code (560 atoms): 116 s on one H200.", "r²SCAN relaxation of the host alone in the perfect supercell, with a search for lower electronic states, in our DFT code (576 atoms): 41 s on one H100.", "r²SCAN relaxation of the defect in the perfect supercell, with a search for lower electronic states, in our DFT code, 3 runs (576 atoms): 44 to 58 s each on one H100.", "HSE06 single point of the defect in the perfect supercell, with a search for lower electronic states, in our DFT code (576 atoms): 99 s on one H100.", "HSE06 single point of the host alone in the perfect supercell, with a search for lower electronic states, in our DFT code (576 atoms): 87 s on one H200.", "dielectric-dependent r²SCAN hybrid single point of the defect in the perfect supercell, with a search for lower electronic states, in our DFT code (576 atoms): 128 s on one H100.", "dielectric-dependent r²SCAN hybrid single point of the host alone in the perfect supercell, with a search for lower electronic states, in our DFT code (576 atoms): 114 s on one H200."]}